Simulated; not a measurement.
{"formula": "ZnGe2Br6", "space_group": "C2/c", "property": "Bader charges", "method": {"name": "r²SCAN+rVV10, with Bader's analysis of the density", "program": "our DFT code", "known_error": "In our tests on over 100 crystals, our DFT code's and VASP's mean charges of an element differed by 0.01 e in the median, and by about 0.3 e at most, in perchlorates, where our DFT code's match a calculation with all the electrons."}, "notes": ["A Bader charge is not an oxidation state: in a salt it's usually smaller, and in an alloy it also counts how the atoms share the space.", "Our own script averages the atoms' charges, and gives any maximum of the density on a bond between two like atoms of a non-metal or metalloid to those atoms.", "The remaining notes are on the crystal's structure and ground state.", "The gap of a halide in r²SCAN+rVV10 is typically 25 to 35% too narrow, by our tests."], "values": {"mean_charges_e": {"Zn": 1.04, "Ge": 1.0, "Br": -0.5}, "mean_basin_volumes_Å3": {"Zn": 14.0, "Ge": 19.3, "Br": 36.1}}, "structure": {"cell": {"a": 12.418, "b": 17.17, "c": 5.78, "beta": 118.98}, "sites": [["Zn", "4e", 0, 0.1814, 0.25], ["Ge", "8f", 0.1457, 0.4025, 0.1716], ["Br", "8f", 0.1159, 0.0925, 0.6172], ["Br", "8f", 0.1319, 0.2518, 0.1265], ["Br", "8f", 0.1439, 0.4111, 0.6031]], "relaxed_in": "r²SCAN+rVV10", "starting_structure": "a calculated one from the Alexandria database"}, "ground_state": {"method": "r²SCAN+rVV10", "program": "our DFT code", "energy_above_hull_meV_per_atom": 26, "magnetic_order": "none"}, "run_times": {"this_property": ["Our DFT code, r²SCAN+rVV10 single point with Bader charges (18 atoms, 72 k-points): 15 s on 16 vCPUs (Intel Xeon)."]}}